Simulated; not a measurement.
{"formula": "YSi", "space_group": "Cmcm", "property": "Bader charges", "method": {"name": "r²SCAN, with Bader's analysis of the density", "program": "our DFT code", "known_error": "In our tests on over 100 crystals, our DFT code's and VASP's mean charges of an element differed by 0.01 e in the median, and by about 0.3 e at most, in perchlorates, where our DFT code's match a calculation with all the electrons."}, "notes": ["A Bader charge is not an oxidation state: in a salt it's usually smaller, and in an alloy it also counts how the atoms share the space.", "Our own script averages the atoms' charges, and gives any maximum of the density on a bond between two like atoms of a non-metal or metalloid to those atoms.", "Electrons between the atoms, as in an electride, count as an atom's unless the density has a maximum there.", "The remaining notes are on the crystal's structure and ground state.", "A crystal with this formula and space group has been made, but this one began from another, predicted structure, and needn't have the same arrangement of atoms."], "caution": "The crystal's structure or ground state is in some doubt; see the notes after the results.", "structure": {"cell": {"a": 4.307, "b": 12.82, "c": 6.32}, "sites": [["Y", "4c", 0, 0.0497, 0.25], ["Y", "4c", 0, 0.7764, 0.25], ["Si", "8f", 0, 0.4038, 0.0558]], "relaxed_in": "r²SCAN", "starting_structure": "a guess, made by putting other elements into another crystal's structure, and relaxing or resizing it with learned potentials"}, "values": {"mean_charges_e": {"Y": 1.49, "Si": -1.49}, "mean_basin_volumes_Å3": {"Y": 17.1, "Si": 26.6}}, "ground_state": {"method": "r²SCAN", "program": "our DFT code", "energy_above_hull_meV_per_atom": 29, "magnetic_order": "none"}, "notes_on_the_results": {"notes": ["The remaining notes are on the crystal's structure and ground state.", "The crystal lies 29 meV per atom above another structure of this formula, one from the Materials Project in space group Cmcm too but with its atoms arranged differently."]}, "run_times": {"this_property": ["Our DFT code, r²SCAN single point with Bader charges (8 atoms, 480 k-points): 17 s on 4 vCPUs (AMD EPYC)."]}}